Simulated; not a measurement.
{"formula": "Ba4LaIr3O12", "space_group": "C2/m", "property": "electric field gradients and quadrupole couplings", "method": {"name": "r²SCAN", "program": "dft", "known_error": "These runs use the DFT code's usual PAW data, as the ground state did."}, "notes": ["The gradients are for atoms at rest. Vzz is the tensor's principal value of largest size. A coupling is the size of eQVzz/h, for the isotope's tabulated quadrupole moment Q (Stone, IAEA, INDC(NDS)-0833, 2021). A site's number counts its element's sites in the structure's order.", "Spin–orbit coupling is left out, which can move the gradients at and beside Ir. In our tests it moved some heavy elements' by next to nothing, and Bi's in Bi₂Se₃ by over half.", "The gradients are those of the magnetic state, whose order, uneven filling of the orbitals or slight distortion can give a site a gradient or an asymmetry that the structure's symmetry forbids. Where it makes a site's atoms differ, the largest is given. An NQR line leaves out the hyperfine field of that order, which would split it.", "The gradient at Ir depends on how its open d shell is filled, which spin–orbit coupling, left out here, can change. In our tests on four salts of Fe with nearly degenerate d orbitals, the splittings were mostly 1.6 to 3 times too large.", "The remaining notes are on the crystal's structure and ground state.", "The magnetic orders were compared without spin–orbit coupling, which is strong on Ir, and can change which is lowest.", "r²SCAN can choose the wrong magnetic order, or give one to a crystal that really has none."], "caution": "Some of these results are doubtful; see the notes after them.", "values": {"sites": {"Ba1": {"Vzz_1e21_V_per_m2": -7.29, "asymmetry": 0.81, "isotope": "137Ba", "quadrupole_coupling_size_MHz": 41.6, "highest_NQR_line_MHz": 23.0}, "Ba2": {"Vzz_1e21_V_per_m2": 2.77, "asymmetry": 0.76, "isotope": "137Ba", "quadrupole_coupling_size_MHz": 15.8, "highest_NQR_line_MHz": 8.65}, "La": {"Vzz_1e21_V_per_m2": -6.81, "asymmetry": 0.56, "isotope": "139La", "quadrupole_coupling_size_MHz": 33.9, "highest_NQR_line_MHz": 7.03}, "Ir1": {"Vzz_1e21_V_per_m2": 29.1, "asymmetry": 0.18, "Vzz_axis": "at 51° to its shortest bond (to O)", "isotope": "191Ir", "quadrupole_coupling_size_MHz": 573, "highest_NQR_line_MHz": 288}, "Ir2": {"Vzz_1e21_V_per_m2": -21.1, "asymmetry": 0.58, "Vzz_axis": "at 63° to its shortest bond (to O)", "isotope": "191Ir", "quadrupole_coupling_size_MHz": 417, "highest_NQR_line_MHz": 220}, "O1": {"Vzz_1e21_V_per_m2": 6.8, "asymmetry": 0.69, "isotope": "17O", "quadrupole_coupling_size_MHz": 4.21, "highest_NQR_line_MHz": 1.17}, "O2": {"Vzz_1e21_V_per_m2": -7.26, "asymmetry": 0.22, "isotope": "17O", "quadrupole_coupling_size_MHz": 4.49, "highest_NQR_line_MHz": 1.34}, "O3": {"Vzz_1e21_V_per_m2": 8.46, "asymmetry": 0.2, "isotope": "17O", "quadrupole_coupling_size_MHz": 5.23, "highest_NQR_line_MHz": 1.56}, "O4": {"Vzz_1e21_V_per_m2": -9.91, "asymmetry": 0.16, "isotope": "17O", "quadrupole_coupling_size_MHz": 6.14, "highest_NQR_line_MHz": 1.83}}}, "structure": {"cell": {"a": 10.251, "b": 5.995, "c": 10.751, "beta": 111.83}, "sites": [["Ba", "4i", 0.1281, 0, 0.3905], ["Ba", "4i", 0.2732, 0, 0.8428], ["La", "2a", 0, 0, 0], ["Ir", "2d", 0, 0.5, 0.5], ["Ir", "4i", 0.4324, 0, 0.2482], ["O", "4i", 0.2473, 0, 0.1127], ["O", "4i", 0.374, 0, 0.6061], ["O", "8j", 0.0111, 0.2641, 0.8465], ["O", "8j", 0.1129, 0.2637, 0.6328]], "relaxed_in": "r²SCAN", "starting_structure": "a guess, made by putting other elements into another crystal's structure, and relaxing or resizing it with learned potentials"}, "ground_state": {"method": "r²SCAN", "program": "dft", "energy_above_hull_meV_per_atom": 0, "magnetic_order": "antiferromagnetic"}, "notes_on_the_results": {"notes": ["By Löwdin's projections in the DFT code, Ir1's d orbitals hold 7.09 electrons, and dxy + dx²−y² − (dxz + dyz)/2 − dz² is +0.45, with z along the axis of Vzz; Ir2's d orbitals hold 6.92 electrons, and dxy + dx²−y² − (dxz + dyz)/2 − dz² is −0.30, with z along the axis of Vzz. These counts move charge from anions to cations, so they compare only between sites with like neighbours, and to about 0.03 electron. A positive imbalance makes Vzz more positive, but uneven p orbitals, which aren't counted, often outweigh it.", "The gradient at Ir1 and Ir2 is less sure than the known error says.", "Where the asymmetry is near 1, Vzz's sign and axis say little.", "The remaining notes are on the crystal's structure and ground state.", "Without a U, the gap in r²SCAN of a compound with moments on an open d shell can be several times too narrow.", "We don't give the band gap with spin–orbit coupling, which is in doubt."]}, "run_times": {"this_property": ["r²SCAN single point with electric field gradients (20 atoms, 400 k-points, spin-polarised): 1.7 min on 16 vCPUs (Intel Xeon).", "r²SCAN single point (20 atoms, 400 k-points, spin-polarised): 3.6 min on 16 vCPUs (AMD EPYC).", "Together these used 86 vCPU-minutes."]}}